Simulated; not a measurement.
{"formula": "Cu2NiAlS4", "space_group": "C2", "property": "Bader charges", "method": {"name": "r²SCAN, with Bader's analysis of the density", "program": "our DFT code", "known_error": "In our tests on over 100 crystals, our DFT code's and VASP's mean charges of an element differed by 0.01 e in the median, and by about 0.3 e at most, in perchlorates, where our DFT code's match a calculation with all the electrons."}, "notes": ["A Bader charge is not an oxidation state: in a salt it's usually smaller, and in an alloy it also counts how the atoms share the space.", "Our own script averages the atoms' charges, and gives any maximum of the density on a bond between two like atoms of a non-metal or metalloid to those atoms.", "Electrons between the atoms, as in an electride, count as an atom's unless the density has a maximum there.", "The remaining notes are on the crystal's structure and ground state.", "Without a U, r²SCAN can turn an insulating sulfide or selenide with moments into a metal, as r²SCAN did GaV₄S₈ in our tests, though most such metals had no gap in HSE06 either.", "r²SCAN can give a metal moments that are too large, or that the real one lacks, and can choose the wrong order."], "structure": {"cell": {"a": 11.707, "b": 5.223, "c": 10.432, "beta": 116.58}, "sites": [["Cu", "4c", 0.2484, 0, 0.1255], ["Cu", "4c", 0.2481, 0.4986, 0.3757], ["Ni", "4c", 0.0114, 0.9983, 0.7551], ["Al", "2a", 0, 0.5113, 0], ["Al", "2b", 0, 0.4869, 0.5], ["S", "4c", 0.1216, 0.2375, 0.4311], ["S", "4c", 0.1218, 0.7593, 0.1918], ["S", "4c", 0.1245, 0.257, 0.9394], ["S", "4c", 0.1253, 0.7439, 0.6835]], "relaxed_in": "r²SCAN", "starting_structure": "a calculated one from the Alexandria database"}, "values": {"mean_charges_e": {"Cu": 0.61, "Ni": 0.77, "Al": 2.32, "S": -1.08}, "mean_basin_volumes_Å3": {"Cu": 13.1, "Ni": 12.5, "Al": 5.3, "S": 24.6}}, "ground_state": {"method": "r²SCAN", "program": "our DFT code", "energy_above_hull_meV_per_atom": 32, "magnetic_order": "antiferromagnetic"}, "notes_on_the_results": {"notes": ["The remaining notes are on the crystal's structure and ground state.", "The crystal's relaxation began in space group I-42m with 8 atoms in the primitive cell, and didn't keep that symmetry."]}, "run_times": {"this_property": ["Our DFT code, r²SCAN single point with Bader charges (32 atoms, 256 k-points, spin-polarised): 6.1 min on 16 vCPUs (Intel Xeon)."]}}